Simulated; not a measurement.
{"formula": "Hg(ClO3)(OH)", "space_group": "Pbcm", "property": "dielectric response", "method": {"name": "r²SCAN perturbation theory for the field, and r²SCAN+rVV10 finite displacements for the vibrations, at 0 K", "program": "dft"}, "notes": ["Harmonic stretches of bonds to H lie several per cent above the real ones.", "Any group that turns in the real crystal, and would add to the static permittivity, is held here in one orientation.", "The indices and the reflectance, at normal incidence, hold well below the gap and above the vibrations, and the polarisability is by Clausius and Mossotti's relation. A single permittivity is a mean over directions, and the single index and the reflectance follow from the mean electronic permittivity. The principal indices are listed lowest first, and the birefringence is their spread.", "Tensors have x along a and y in the plane of a and b, and a Born tensor is that of the atom at its site's listed position, with a row for each direction of the field. An element's sites are numbered in the structure's order.", "The listed frequencies are harmonic, at Γ and transverse, with each degenerate set given once. Stability away from Γ wasn't calculated.", "The values leave out spin–orbit coupling.", "The remaining notes are on the crystal's structure and ground state.", "The gap in r²SCAN+rVV10 is typically 20 to 30% too narrow, by our tests."], "values": {"static_permittivity": 7.63, "electronic_permittivity": 3.1, "ionic_permittivity": 4.53, "refractive_index": 1.76, "principal_refractive_indices": [1.679, 1.723, 1.873], "birefringence": 0.194, "reflectance_below_the_gap": 0.076, "electronic_polarisability_Å3_per_formula_unit": 9.22, "static_permittivity_tensor": [[7.24, 0, 0], [0, 6.02, 0], [0, 0, 9.64]], "electronic_permittivity_tensor": [[2.97, 0, 0], [0, 2.82, 0], [0, 0, 3.51]], "born_charges_e": [{"site": "Hg", "mean": 2.25, "tensor": [[2.08, 0, 0], [0, 1.88, -0.14], [0, -0.31, 2.79]]}, {"site": "H", "mean": 0.68, "tensor": [[0.61, -0.45, 0], [-0.61, 1.39, 0], [0, 0, 0.05]]}, {"site": "Cl", "mean": 2.45, "tensor": [[2.56, -0.66, 0], [-0.77, 1.33, 0], [0, 0, 3.45]]}, {"site": "O1", "mean": -1.37, "tensor": [[-0.84, -0.26, 0], [-0.37, -1.54, 0], [0, 0, -1.72]]}, {"site": "O2", "mean": -1.44, "tensor": [[-2.19, 0.08, 0], [0.76, -1.21, 0], [0, 0, -0.93]]}, {"site": "O3", "mean": -1.28, "tensor": [[-1.1, 0.4, -0.46], [0.11, -0.93, 0.39], [-0.15, 0.91, -1.82]]}], "infrared_active_frequencies_cm-1": [47, 55, 80, 84, 92, 101, 120, 122, 127, 148, 178, 179, 222, 389, 459, 472, 475, 483, 591, 611, 617, 772, 785, 867, 870, 936, 942, 965, 1143, 3289, 3353], "permittivity_that_each_adds": [0.12, 1.57, 0.1, 0.03, 1.04, 0.43, 0.11, 0.06, 0.01, 0.1, 0.17, 0.11, 0.0, 0.02, 0.0, 0.05, 0.02, 0.01, 0.09, 0.02, 0.01, 0.05, 0.02, 0.01, 0.11, 0.17, 0.03, 0.02, 0.0, 0.04, 0.01], "other_optical_frequencies_cm-1": [22, 39, 41, 49, 50, 52, 58, 81, 83, 89, 102, 103, 109, 119, 127, 130, 131, 136, 142, 143, 150, 158, 172, 212, 390, 458, 463, 464, 475, 477, 480, 516, 517, 592, 612, 613, 755, 761, 867, 876, 930, 932, 957, 964, 988, 1142, 1152, 1153, 3293, 3302], "highest_polar_longitudinal_frequency_cm-1": 3367}, "structure": {"cell": {"a": 4.641, "b": 11.287, "c": 7.166}, "sites": [["Hg", "4c", 0.0648, 0.25, 0], ["H", "4d", 0.0403, 0.5884, 0.25], ["Cl", "4d", 0.4965, 0.4412, 0.25], ["O", "4d", 0.0801, 0.1605, 0.25], ["O", "4d", 0.1701, 0.4468, 0.25], ["O", "8e", 0.4278, 0.6299, 0.5817]], "relaxed_in": "r²SCAN+rVV10", "starting_structure": "a measured one from the Crystallography Open Database"}, "ground_state": {"method": "r²SCAN+rVV10", "program": "dft", "energy_above_hull_meV_per_atom": 131, "magnetic_order": "none"}, "notes_on_the_results": {"notes": ["Of the 4.53 that the ions add to the mean permittivity, 1.57 comes from the vibration at 55 cm⁻¹ (kinetic energy 55% O, 24% Hg and 20% Cl), 1.04 from that at 92 cm⁻¹ (37% O, 31% Cl and 31% Hg) and 0.43 from that at 101 cm⁻¹ (54% O, 27% Cl and 18% Hg). The lowest vibration that adds 0.1 or more is at 47 cm⁻¹ (86% Hg and 10% O), and adds 0.12. The polar vibrations' mean frequency, weighted by what each adds and taken over inverse squares, is 76 cm⁻¹.", "The lowest optical vibration's kinetic energy is 87% Hg, and the highest one's 94% H.", "The structure's symmetry forbids piezoelectricity."], "on_the_method": {"known_error": "In our tests against measurements, in r²SCAN, electronic permittivities of main-group and closed-shell compounds were typically 4% too high (65 crystals), and static ones under 20 were 4% off (85, mostly measured at room temperature), but no tested crystal was molecular or hydrogen-bonded."}}, "run_times": {"this_property": ["r²SCAN+rVV10 finite-difference Γ-point phonons with their ground state (28 atoms, 30 k-points): 2.8 min on 16 vCPUs (Intel Xeon).", "r²SCAN DFPT permittivity and Born charges with their ground state (28 atoms, 30 k-points, further k-points of its own for the field's response): 22 s on 16 vCPUs (Intel Xeon).", "Together these used 50 vCPU-minutes."]}}